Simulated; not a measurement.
{"formula": "CsI", "space_group": "Pm-3m", "property": "relaxed structure and ground state", "method": {"name": "B3LYP", "program": "dft", "in_general": "The crystal is relaxed with density functional theory in a plane-wave PAW code, using B3LYP, a hybrid functional that was fitted to molecules, with a fifth of exact exchange, with spin. DFT starts from a learned potential's guess (PET-MAD or PET-OMat) where that lies near the starting structure, and from the starting structure too where the guess goes far. A few collinear magnetic orders are tried wherever a moment survives, and the relaxation keeps the starting symmetry unless such an order lowers it. All this is at 0 K, for perfectly ordered crystals, without zero-point energy, spin–orbit coupling, a Hubbard U or long-range dispersion forces. Here r²SCAN relaxes each crystal first and searches its magnetic orders. B3LYP then relaxes it again on a coarser k-mesh, and its energy is corrected to the usual mesh by the change that r²SCAN shows between the two. In HSE06, where we tested it, that leaves an error of about 2 meV per atom in an insulator, and up to 20 in a metal. Where both functionals give a crystal no moments and a gap of over 0.15 eV, and r²SCAN shows that the coarser mesh displaces its structure, that is corrected in the same way.", "caveats": ["Spin–orbit coupling, which is left out, may narrow this gap. In our tests on 207 iodides, pooled over methods from PBE and r²SCAN to hybrids and G₀W₀, it took 0.2 eV off the gap in the median, and up to 0.5."]}, "values": {"volume_Å3_per_atom": 54.16, "density_g_per_cm3": 3.98, "formation_energy_eV_per_atom": -1.724, "band_gap_eV": 4.85, "least_direct_gap_eV": 4.95, "magnetic_order": "none"}, "structure": {"cell": {"a": 4.767}, "sites": [["Cs", "1a", 0, 0, 0], ["I", "1b", 0.5, 0.5, 0.5]], "relaxed_in": "B3LYP", "starting_structure": "a measured one from the Crystallography Open Database", "before_relaxation": {"space_group": "Pm-3m", "cell": {"a": 4.567}, "sites": [["Cs", "1a", 0, 0, 0], ["I", "1b", 0.5, 0.5, 0.5]]}}, "measured": ["Measured at an unlisted temperature: a = 4.567 Å (Wyckoff, Crystal Structures, volume 1, 1963; COD 9008790). The relaxed volume is 13.7% larger."], "notes_on_the_results": {"notes": ["Relaxed CsI: space group Pm-3m, 2 atoms in the primitive cell, 54.16 Å³ per atom, 3.98 g/cm³", "Neighbours: Cs has 8 I at 4.13 Å [CsI₈ cube]. I has 8 Cs at 4.13 Å.", "Formation energy: −1.724 eV per atom, from bcc Cs (space group Im-3m) and solid I₂ (space group Cmce).", "Magnetism: no moments.", "r²SCAN had relaxed the crystal to 49.01 Å³ per atom.", "Band gap (B3LYP): 4.85 eV, indirect, from M to Γ. The least direct gap is 4.95 eV, at Γ. Spin–orbit coupling, which is left out, may narrow this gap. In our tests on 207 iodides, pooled over methods from PBE and r²SCAN to hybrids and G₀W₀, it took 0.2 eV off the gap in the median, and up to 0.5. On this structure r²SCAN's gap is 4.18 eV, and its least direct gap is 4.28 eV."]}, "run_times": {"this_calculation": ["r²SCAN single point, 3 runs (2 atoms): from 1 s (32 k-points) to 2 s (500 k-points) on 4 vCPUs (Intel Xeon), summing to 5 s.", "r²SCAN relaxation, 2 runs (2 atoms): 3 s (5×5×5 k-mesh, 4 steps) and 3 s (500 k-points, 2 steps) on 4 vCPUs (Intel Xeon).", "B3LYP relaxation (2 atoms, 32 k-points, 5 steps): 15 s on 16 vCPUs (Intel Xeon).", "r²SCAN single point with band energies, 2 runs (2 atoms, 5×5×5 k-mesh): 2 s (bands at 36 k-points) and 2 s (bands at 6 k-points) on 4 vCPUs (Intel Xeon).", "B3LYP single point with band energies (2 atoms, 54 k-points, bands at 1 k-point): 4 s on 16 vCPUs (Intel Xeon).", "Together these used 6.1 vCPU-minutes."]}}